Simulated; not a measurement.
{"formula": "Tl3Ge2Br7", "space_group": "I4/mmm", "property": "dielectric response", "method": {"name": "r²SCAN perturbation theory for the field, and r²SCAN+rVV10 finite displacements for the vibrations, at 0 K", "program": "dft", "known_error": "In our tests against measurements, in r²SCAN, electronic permittivities of main-group and closed-shell compounds were typically 4% too high (65 crystals)."}, "notes": ["In our tests on crystals that have gaps under 1.5 eV and no Pb or Bi, the electronic permittivity was up to 40% off.", "The indices and the reflectance, at normal incidence, hold well below the gap and above the vibrations, and the polarisability is by Clausius and Mossotti's relation. A single permittivity is a mean over directions, and the single index and the reflectance follow from the mean electronic permittivity. The principal indices are listed lowest first, and the birefringence is their spread.", "Tensors have x along a and y in the plane of a and b, and a Born tensor is that of the atom at its site's listed position, with a row for each direction of the field. An element's sites are numbered in the structure's order.", "The listed frequencies are harmonic, at Γ and transverse, with each degenerate set given once, and a negative one is imaginary. Stability away from Γ wasn't calculated.", "The values leave out spin–orbit coupling.", "The remaining notes are on the crystal's structure and ground state.", "Without spin–orbit coupling, the gap in r²SCAN+rVV10 of a halide of Tl or Pb is typically about 10% too narrow."], "structure": {"cell": {"a": 5.398, "c": 26.957}, "sites": [["Tl", "2a", 0, 0, 0], ["Tl", "4e", 0, 0, 0.1792], ["Ge", "4e", 0, 0, 0.3967], ["Br", "2b", 0, 0, 0.5], ["Br", "4e", 0, 0, 0.2969], ["Br", "8g", 0, 0.5, 0.0979]], "relaxed_in": "r²SCAN+rVV10", "starting_structure": "a calculated one from the Alexandria database"}, "values": {"static_permittivity": null, "electronic_permittivity": 7.21, "ionic_permittivity": null, "refractive_index": 2.69, "principal_refractive_indices": [2.458, 2.793, 2.793], "birefringence": 0.334, "reflectance_below_the_gap": 0.209, "electronic_polarisability_Å3_per_formula_unit": 63.2, "static_permittivity_tensor": null, "electronic_permittivity_tensor": [[7.8, 0, 0], [0, 7.8, 0], [0, 0, 6.04]], "born_charges_e": [{"site": "Tl1", "mean": 1.89, "tensor": [[1.92, 0, 0], [0, 1.92, 0], [0, 0, 1.83]]}, {"site": "Tl2", "mean": 1.92, "tensor": [[1.66, 0, 0], [0, 1.66, 0], [0, 0, 2.45]]}, {"site": "Ge", "mean": 5.29, "tensor": [[5.63, 0, 0], [0, 5.63, 0], [0, 0, 4.61]]}, {"site": "Br1", "mean": -2.05, "tensor": [[-1.03, 0, 0], [0, -1.03, 0], [0, 0, -4.1]]}, {"site": "Br2", "mean": -1.88, "tensor": [[-0.84, 0, 0], [0, -0.84, 0], [0, 0, -3.96]]}, {"site": "Br3", "mean": -2.63, "tensor": [[-5.81, 0, 0], [0, -1.09, 0], [0, 0, -0.98]]}], "infrared_active_frequencies_cm-1": [-25, -16, 20, 25, 49, 53, 57, 73, 80, 89, 154], "permittivity_that_each_adds": null, "other_optical_frequencies_cm-1": [-5, 20, 36, 46, 57, 59, 60, 60, 78, 102, 166], "highest_polar_longitudinal_frequency_cm-1": 177}, "ground_state": {"method": "r²SCAN+rVV10", "program": "dft", "energy_above_hull_meV_per_atom": 53, "magnetic_order": "none"}, "notes_on_the_results": {"notes": ["The static permittivity is too unsure to count as a result. A vibration at Γ is imaginary, at 25i cm⁻¹, so in r²SCAN+rVV10 the crystal would distort, unless zero-point motion or heat holds it. The ions' response holds only at a minimum. Moving the atoms along the vibration at 25i cm⁻¹ would lower the space group to Imm2 or Fmm2, or further, depending on how its components are combined. From the electrons and the real vibrations alone, the static permittivity would be 290 in the plane of a and b and 70.6 along c, with a mean of 217.", "The lowest optical vibration's kinetic energy is 71% Tl and 28% Br, and the highest one's 59% Ge and 40% Br.", "By site, the lowest vibration's kinetic energy is 70% Tl1, 15% Br3 and 14% Br1.", "The structure's symmetry forbids piezoelectricity."]}, "run_times": {"this_property": ["r²SCAN+rVV10 finite-difference Γ-point phonons with their ground state, 2 runs (12 atoms): 8.5 min (64 k-points) and 9.8 min (243 k-points) on 16 vCPUs (Intel Xeon).", "r²SCAN DFPT permittivity and Born charges with their ground state (12 atoms, 64 k-points, 1,344-point k-mesh for the field's response in a reduced basis): 14 min on 32 vCPUs (AMD EPYC).", "Together these used 13 vCPU-hours."]}}